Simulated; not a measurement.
{"title": "On bare rutile SnO₂(110), Al(C₂H₅)₃ converts the oxide: one Sn atom leaves with C₂H₅ ligands, and the rest of the reagent stays", "sort": "conversion", "process": "A model of a step in thermal atomic layer etching. Materials and reagents are varied systematically, so this pair needn't be a known or workable etch.", "surface": "bare rutile SnO₂(110). The reacting atom is one of the top Sn atoms, chosen for its low coordination. It starts with 5 O as neighbours.", "notation": "Each energy is that of its equation's right side less the left, so it's negative where energy is released. What isn't in square brackets is a gas.", "series": [{"series": "On oxides, Al(C₂H₅)₃ converts the oxide: a metal atom leaves with C₂H₅ ligands, and the rest of the reagent stays", "what_changes": "the surface", "here": "bare rutile SnO₂(110)"}, {"series": "On the (110) face of a rutile dioxide, Al(C₂H₅)₃ converts the oxide: a metal atom leaves with C₂H₅ ligands, and the rest of the reagent stays", "what_changes": "the compound", "here": "SnO₂"}], "method": {"slab": "The slab was cut from the bulk crystal, with 4 trilayers, of which the lowest 2 are held. Its back is bare and relaxed. For this record DFT relaxed all but the 72 held atoms of the slab's 144 (Sn₄₈O₉₆), in a periodic cell of 11.71 by 11.71 Å at 70° (1.29 nm²) that is 32.5 Å high.", "dft": "Plane-wave PAW DFT in our DFT code, with a cutoff of 570 eV (around which the plane waves fade out), the Γ point alone, Gaussian smearing of 0.02 eV and a dipole correction. Each gas is one molecule in a box, at the same cutoff. Structures were converged on r²SCAN+rVV10's own forces, to 0.03 eV/Å unless a doubt says otherwise, by our optimiser, in which a learned potential only chooses the next point. Each energy is then a single point with a search for lower electronic states, magnetic ones included. The values in HSE06-D3(BJ), rev-vdW-DF2, RPBE and ωB97M-V are such single points on r²SCAN+rVV10's structures, and not those methods' own minima or saddles. RPBE has no dispersion term, so can put a state that dispersion binds, as it does a large adsorbed molecule, far too high.", "search": "Each changed surface was searched with the potential PET-MAD-S 1.6, learned from r²SCAN without spin, with D3(BJ) added, in 480 relaxations from random starts, short hot dynamics, ligands placed anew and hops of anions. Only forms in which every ligand is whole and bonded to some metal atom or the new centre, and no other metal atom has moved by over 1.6 Å, were counted. Those counts include a deeper search, from new starts and with more moves of anions, for the surface with 2 Al in place of its Sn atom, and 2 C₂H₅ adsorbed. Molecules' shapes and spins were searched with the learned potential OrbMol-v2. DFT relaxed the lowest one or few of each, and its own lowest is given. A lower form may exist."}, "known_errors": ["This sort of step hasn't been checked against measurements on surfaces.", "A search with twice the effort and another seed led DFT to a form of one of the changed surfaces over 0.1 eV lower in 11 of 46 repeated cases (by up to 1.33 eV). Those repeats were made without any deeper search. On halides, slabs with 1.5 to 2.1 times the atoms changed 12 cases' energies by 0.076 eV on average (2.1% of their mean size), and by at most 0.22. VASP, on the same structures and where it found the same total moments, changed 26 cases' energies by 0.035 eV on average (1.3% of their mean size), and by at most 0.18. A finer k-mesh changed 24 cases' energies by 0.007 eV on average (0.2% of their mean size), and by at most 0.08.", "With two or more ligands on the atom, one search alone can miss a far lower form. ", "Molecules and crystals passed our check of the changes between like cases, against measured or tabulated enthalpies, which include the vibrations that these energies lack. r²SCAN+rVV10's mean errors, with their shares of the enthalpies' mean size, were 0.17 eV (5%) for 19 sublimations of halides, 0.10 eV (9%) for 13 gaseous dimers and adducts, 0.31 eV (33%) for 9 gas reactions that each exchange two to four F for Cl (half of it from InF₃ alone) and 0.33 eV (35%) for 4 reactions that form gaseous acetylacetonates. In the first two groups its values mostly lie above the enthalpies. On r²SCAN+rVV10's structures the four shares were 4, 8, 50 and 52% in HSE06-D3(BJ); 11, 10, 39 and 46% in rev-vdW-DF2; 43, 42, 41 and 53% in RPBE; 4, 5, 35 and 24% in ωB97M-V.", "Energies are electronic ones, extrapolated to no smearing, with no zero-point, thermal or entropy terms and no spin–orbit coupling. They hold for this slab and coverage, and the slab's size wasn't varied for this case.", "These are differences between minima. No barrier was calculated, nor any decomposition of the ligands, and each gas is the one written molecule, though some would condense or form larger ones.", "A conversion counts from the free reagent and the bare surface, so it includes the binding of all that stays. The merely adsorbed reagent may lie far lower, so a negative value doesn't show that the oxide is etched."], "doubts": ["Binding on this face changes with the number of layers. On the bare slab, split water is bound about 0.1 eV (6%) more weakly than with five or six."], "values": [{"quantity": "energy of the conversion", "definition": "[the starting surface] + 2 Al(C₂H₅)₃ → [the surface with 2 Al in place of its Sn atom, and 2 C₂H₅ adsorbed] + Sn(C₂H₅)₄", "eV": {"r²SCAN+rVV10": -8.39, "HSE06-D3(BJ)": -8.61, "rev-vdW-DF2": -8.0, "RPBE": -6.38}, "agreement": "The 3 methods with dispersion agree on the sign, and span 0.61 eV, or 7% of r²SCAN+rVV10's value. RPBE, without dispersion, has the same sign as r²SCAN+rVV10."}], "notes": ["In the search for the surface with 2 Al in place of its Sn atom, and 2 C₂H₅ adsorbed, the learned potential met a form 0.90 eV below its own lowest, in which a ligand broke up or bonded to another atom than a metal's, and which DFT didn't calculate. That form was passed over, so the state may be metastable."], "states": {"about": "All of these are r²SCAN+rVV10's, unless a key names another method. An atom's number is its place in the cell, and a bonded neighbour is any atom within about 1.3 times the sum of the covalent radii. A slab's gap and edges are those of the whole thin slab at its k-points, surface states and underside included, so they aren't the material's own. Where a molecule has no bound empty level, its LUMO is a state of its box. The dipole is the whole cell's, and is positive where its positive end is on top. Numbers differ from state to state. Positions are those of the reacting atom, its ligands and their bonded neighbours, or of the atoms around a vacancy, with the vacuum along +z.", "each": [{"state": "the starting surface", "formula": "Sn₄₈O₉₆", "bonded_neighbours_Å": {"Sn116": "O104 1.98, O127 2.05, O128 2.05, O134 2.05, O133 2.05"}, "bonds_that_tie_it_to_the_surface_Å": {"Sn116": [1.98, 2.05, 2.05, 2.05, 2.05]}, "bader_charges_e": {"Sn116": 2.53}, "gap_eV": {"r²SCAN+rVV10": 1.44, "HSE06-D3(BJ)": 2.43}, "band_edges_from_the_vacuum_eV": {"r²SCAN+rVV10": {"highest_filled": -7.84, "lowest_empty": -6.4}, "HSE06-D3(BJ)": {"highest_filled": -8.65, "lowest_empty": -6.22}}, "dipole_e_Å": -0.02}, {"state": "Al(C₂H₅)₃", "formula": "AlC₆H₁₅", "bonded_neighbours_Å": {"Al1": "C9 1.96, C2 1.96, C16 1.96"}, "bader_charges_e": {"Al1": 2.32, "C16": -0.7}}, {"state": "the surface with 2 Al in place of its Sn atom, and 2 C₂H₅ adsorbed", "formula": "Al₂Sn₄₇C₄H₁₀O₉₆", "other_starts_relaxed_by_dft_lie_higher_by_eV": [0.0, 0.0, 0.23, 0.4, 0.42], "bonded_neighbours_Å": {"Al144": "O113 1.81, O126 1.85, O127 1.86, C153 1.94", "Al145": "O104 1.74, O132 1.77, O133 1.78, O110 1.82"}, "bonds_that_tie_it_to_the_surface_Å": {"Al144": [1.81, 1.85, 1.86], "Al145": [1.74, 1.77, 1.78, 1.82]}, "ligands'_bonds_to_metal_atoms_Å": ["C₂H₅: C146–Sn119 2.17", "C₂H₅: C153–Al144 1.94"], "bader_charges_e": {"Al144": 2.48, "Al145": 2.57, "C146": -0.32, "C153": -0.71, "sum over the ligands": -0.93}, "gap_eV": {"r²SCAN+rVV10": 1.19, "HSE06-D3(BJ)": 1.91}, "band_edges_from_the_vacuum_eV": {"r²SCAN+rVV10": {"highest_filled": -7.08, "lowest_empty": -5.89}, "HSE06-D3(BJ)": {"highest_filled": -7.64, "lowest_empty": -5.73}}, "dipole_e_Å": 0.28}, {"state": "Sn(C₂H₅)₄", "formula": "SnC₈H₂₀", "bonded_neighbours_Å": {"Sn1": "C23 2.17, C2 2.17, C9 2.17, C16 2.17"}, "bader_charges_e": {"Sn1": 1.54, "C2": -0.34, "C9": -0.34, "C16": -0.34, "C23": -0.34}, "homo_lumo_gap_eV": {"r²SCAN+rVV10": 5.81, "HSE06-D3(BJ)": 6.08}}]}, "run_times": ["r²SCAN+rVV10 relaxation in our DFT code, with the learned potential PET-MAD choosing the steps, 7 runs (144 to 159 atoms): 77 to 167 s each on 16 vCPUs (AMD EPYC, Intel Xeon).", "r²SCAN+rVV10 single point in our DFT code, with a search for lower electronic states, 7 runs (144 to 159 atoms): 75 to 368 s each on 16 vCPUs (AMD EPYC, Intel Xeon, Intel Xeon 6975P-C).", "search for low forms with the learned potential PET-MAD and D3(BJ), 4 runs (147 to 159 atoms): 2,879 to 3,827 s each on 16 vCPUs (AMD EPYC, Intel Xeon).", "search for low forms with the learned potential PET-MAD and D3(BJ) (144 atoms): 1,638 s on 32 vCPUs (Intel Xeon).", "rev-vdW-DF2 single point in our DFT code, with a search for lower electronic states, 2 runs (144 to 159 atoms): 55 to 109 s each on 16 vCPUs (AMD EPYC, Intel Xeon).", "RPBE single point in our DFT code, with a search for lower electronic states, 2 runs (144 to 159 atoms): 53 to 111 s each on 16 vCPUs (AMD EPYC, Intel Xeon).", "HSE06-D3(BJ) single point in our DFT code, with a search for lower electronic states (144 atoms): 14 s on one H200.", "ωB97M-V single point in our DFT code, with a search for lower electronic states (144 atoms): 31 s on one H200.", "search for a molecule's low forms with the learned potential OrbMol-v2, 2 runs (22 to 29 atoms): 92 to 101 s each on 8 vCPUs (AMD EPYC, Intel Xeon).", "r²SCAN+rVV10 relaxation of a molecule in our DFT code, with the learned potential OrbMol-v2 choosing the steps, 2 runs (22 to 29 atoms): 56 to 85 s each on 16 vCPUs (AMD EPYC, Intel Xeon).", "r²SCAN+rVV10 single point of a molecule in our DFT code, with a search for lower electronic states (22 atoms): 109 s on 8 vCPUs (AMD EPYC).", "rev-vdW-DF2 single point of a molecule in our DFT code, with a search for lower electronic states (22 atoms): 58 s on 8 vCPUs (AMD EPYC).", "RPBE single point of a molecule in our DFT code, with a search for lower electronic states (22 atoms): 29 s on 8 vCPUs (AMD EPYC).", "HSE06-D3(BJ) single point of a molecule in our DFT code, with a search for lower electronic states (22 atoms): 11 s on one H200.", "ωB97M-V single point of a molecule in our DFT code, with a search for lower electronic states (22 atoms): 29 s on one H200.", "HSE06-D3(BJ) single point in our DFT code, with a search for lower electronic states (159 atoms): 20 s on one H100.", "r²SCAN+rVV10 single point of a molecule in our DFT code, with a search for lower electronic states (29 atoms): 94 s on 16 vCPUs (AMD EPYC 9755).", "rev-vdW-DF2 single point of a molecule in our DFT code, with a search for lower electronic states (29 atoms): 134 s on 16 vCPUs (Intel Xeon Platinum 8259CL).", "RPBE single point of a molecule in our DFT code, with a search for lower electronic states (29 atoms): 23 s on 16 vCPUs (Intel Xeon 6975P-C).", "HSE06-D3(BJ) single point of a molecule in our DFT code, with a search for lower electronic states (29 atoms): 12 s on one H100.", "ωB97M-V single point of a molecule in our DFT code, with a search for lower electronic states (29 atoms): 22 s on one H100."]}